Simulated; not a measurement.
{"formula": "K2NaInAs2", "space_group": "Ibam", "property": "Seebeck coefficient against doping and temperature", "of": {"carriers": "electrons"}, "method": {"name": "Boltzmann equation at a constant relaxation time, on r²SCAN's bands with spin–orbit coupling and without rVV10", "program": "The DFT code and BoltzTraP2 26.3.1", "known_error": "In our only tests with gaps over 1 eV in r²SCAN, on three oxides and TiCoSb, whose gaps reach 2.2 eV, it fell short of all 14 measured coefficients, typically by a third."}, "notes": ["BoltzTraP2 interpolated the bands from 114 k-points that symmetry leaves distinct, and misses further points near the edges by about 1 meV.", "Each mass is that of one parabolic band with as many electrons and the same conductivity or Seebeck coefficient.", "The values without an axis are for grains of all orientations side by side.", "While one sign of carrier conducts, the coefficient depends on how the relaxation time changes with energy, and not on its length. The second set of values has scattering in proportion to the density of states, which in doped crystals missed measurements by more, nearly always falling short, and sometimes had the wrong sign.", "Doping only moves the Fermi level in the static crystal's bands, which is crude at 10²¹ per cm³. Phonon drag and polarons are left out, and whether the crystal can be so doped or so heated isn't calculated.", "The remaining notes are on the crystal's structure and ground state.", "A real form can lie above another if it is made at high pressure or temperature. DFT can also misrank two forms, as r²SCAN puts rutile above anatase, and hcp Co above bcc.", "The gap in r²SCAN+rVV10 is typically 20 to 30% too narrow, by our tests."], "caution": "Some of these results are doubtful; see the notes after them.", "values": {"net_doping_per_cm3": [1e+18, 1e+19, 1e+20, 1e+21], "seebeck_coefficient_microvolt_per_K": {"300 K": [-259, -97, -40, null], "600 K": [-354, -174, -94, null], "900 K": [-442, -259, -156, null]}, "seebeck_coefficient_with_scattering_by_density_of_states_microvolt_per_K": {"300 K": [-209, -59, 32, null], "600 K": [-294, -115, 9, null], "900 K": [-356, -169, -23, null]}, "seebeck_coefficient_by_axis_microvolt_per_K": {"a": {"300 K": [-258, -97, -42, null], "600 K": [-353, -173, -95, null], "900 K": [-440, -257, -153, null]}, "b": {"300 K": [-260, -97, -39, null], "600 K": [-354, -174, -82, null], "900 K": [-434, -248, -126, null]}, "c": {"300 K": [-259, -96, -38, null], "600 K": [-354, -174, -105, null], "900 K": [-451, -270, -180, null]}}, "conductivity_over_relaxation_time_1e18_per_ohm_m_s": {"300 K": [0.17, 1.6, 11, null], "600 K": [0.15, 1.4, 9.3, null], "900 K": [0.12, 1.1, 7.6, null]}, "conductivity_over_relaxation_time_by_axis_1e18_per_ohm_m_s": {"a": {"300 K": [0.17, 1.5, 10, null], "600 K": [0.15, 1.4, 9.0, null], "900 K": [0.12, 1.1, 7.3, null]}, "b": {"300 K": [0.16, 1.5, 11, null], "600 K": [0.15, 1.4, 8.9, null], "900 K": [0.11, 1.1, 6.8, null]}, "c": {"300 K": [0.18, 1.7, 11, null], "600 K": [0.16, 1.5, 9.9, null], "900 K": [0.13, 1.2, 8.6, null]}}, "undoped_seebeck_coefficient_microvolt_per_K": {"900 K": -591}, "undoped_seebeck_coefficient_with_scattering_by_density_of_states_microvolt_per_K": {"900 K": -630}, "undoped_seebeck_coefficient_by_axis_microvolt_per_K": {"a": {"900 K": -511}, "b": {"900 K": -701}, "c": {"900 K": -578}}, "undoped_conductivity_over_relaxation_time_1e18_per_ohm_m_s": {"900 K": 0.0052}, "undoped_conductivity_over_relaxation_time_by_axis_1e18_per_ohm_m_s": {"a": {"900 K": 0.0054}, "b": {"900 K": 0.0046}, "c": {"900 K": 0.0057}}, "undoped_carriers_of_each_sign_per_cm3": {"900 K": 4e+16}, "fermi_level_above_the_conduction_band_bottom_eV": {"300 K": [-0.01, 0.1, 0.37, null], "600 K": [-0.08, 0.07, 0.31, null], "900 K": [-0.19, 0.0, 0.25, null]}, "conductivity_mass_in_electron_masses": {"300 K": [0.17, 0.18, 0.26, null], "600 K": [0.18, 0.2, 0.3, null], "900 K": [0.23, 0.25, 0.37, null]}, "seebeck_mass_in_electron_masses": {"300 K": [0.16, 0.16, 0.29, null], "600 K": [0.17, 0.18, 0.36, null], "900 K": [0.22, 0.24, 0.46, null]}, "highest_power_factor_over_relaxation_time_1e10_W_per_m_K2_s": {"300 K": 8.8, "600 K": 30, "900 K": 49}, "doping_at_that_power_factor_per_cm3": {"300 K": 5e+20, "600 K": 7e+20, "900 K": 1e+21}, "seebeck_coefficient_at_that_power_factor_microvolt_per_K": {"300 K": -58, "600 K": -99, "900 K": -117}, "with_a_coefficient_of_at_least_100_microvolt_per_K": {"highest_power_factor_over_relaxation_time_1e10_W_per_m_K2_s": {"300 K": 1.6, "600 K": 28}, "doping_at_that_power_factor_per_cm3": {"300 K": 5e+18, "600 K": 6e+20}, "seebeck_coefficient_at_that_power_factor_microvolt_per_K": {"300 K": -138, "600 K": -100}}, "gap_of_these_bands_eV": 1.19}, "structure": {"cell": {"a": 6.72, "b": 15.215, "c": 6.738}, "sites": [["K", "8j", 0.2385, 0.175, 0], ["Na", "4a", 0, 0, 0.25], ["In", "4b", 0.5, 0, 0.25], ["As", "8j", 0.2192, 0.398, 0]], "relaxed_in": "r²SCAN+rVV10", "starting_structure": "a measured one from the Crystallography Open Database"}, "ground_state": {"method": "r²SCAN+rVV10", "program": "dft", "energy_above_hull_meV_per_atom": 9, "magnetic_order": "none"}, "notes_on_the_results": {"notes": ["The bands have a gap of 1.19 eV, against a gap of 1.23 eV without spin–orbit coupling.", "Within 0.3 eV of their bottom, the conduction bands have minima at Γ (one valley).", "The undoped values hang on the gap, and the coefficient above all on the assumption that electrons and holes have the same relaxation time. At 900 K they hold only for a perfect crystal, since a real one's defects can outnumber so few carriers. At 300 and 600 K the gap is too wide for the sums to give them.", "A null Seebeck coefficient at one doping is where the Fermi level would lie over 0.5 eV beyond the gap, which wasn't calculated.", "The highest power factor is sought among the dopings of 10¹⁷ to 10²¹ per cm³ that give the coefficient the carriers' own sign, and leave the Fermi level within 0.5 eV of the gap. At 300, 600 and 900 K it is still rising at one of those limits. At 300 and 600 K its coefficient is under 100 μV/K in size, so the carriers' own conduction of heat would leave a poor thermoelectric.", "The remaining notes are on the crystal's structure and ground state.", "The crystal lies 9 meV per atom above another structure of this formula, one built by analogy with a form of K₂LiInAs₂, in space group Cmce."]}, "run_times": {"this_property": ["r²SCAN single point, 2 runs (12 atoms): 11 s (32 k-points) and 16 s (120 k-points) on 4 vCPUs (AMD EPYC).", "r²SCAN single point with band energies (12 atoms, 32 k-points, bands at 61 k-points): 10 s on 16 vCPUs (AMD EPYC).", "r²SCAN single point with band energies (12 atoms, 32 k-points, bands at 15 k-points): 12 s on 4 vCPUs (AMD EPYC).", "r²SCAN+SOC single point with band energies, 4 runs (12 atoms, 32 k-points): from 9 s (bands at 4 k-points) to 26 s (bands at 69 k-points) on 16 vCPUs (AMD EPYC), summing to 73 s.", "BoltzTraP2, band interpolation and Boltzmann transport (12 atoms, 9 bands, 114 irreducible k-points): 8 s on 4 vCPUs (AMD EPYC).", "BoltzTraP2, band interpolation and search for valleys (12 atoms, 9 bands, 114 irreducible k-points): 5 s on 4 vCPUs (AMD EPYC).", "Together these used 26 vCPU-minutes."]}}